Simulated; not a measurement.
{"formula": "Ni2Pt6Ge", "space_group": "C2/m", "property": "magnetocrystalline anisotropy and orbital moments", "method": {"name": "r²SCAN with spin–orbit coupling, in the projected form, by second variation, summed by tetrahedra", "program": "dft", "known_error": "On 20 ferromagnetic metals in our tests, given their measured structures and orders, it had the measured easy direction for 16 and the anisotropy constant within a factor of two for 10, but another order can reverse its sign. r²SCAN has no unique form for spins that can tilt. On 60 random magnets with small cells, in the DFT code but with smearing, older PAW data and coarser k-meshes, the spin–orbit part in its multicollinear form, which we trust less, differed from the projected form's by a median of 21%, and had the other sign for 6. In the projected form, second variation came within 10% of self-consistent runs for 56 of the 58 of those that had both."}, "notes": ["The anisotropy field is 2K/M, the magnetic hardness is √(K/μ₀M²), and the bound on the energy product is for a coercivity as large as that field.", "With so heavy an element, second variation can be a third off a self-consistent result.", "The anisotropy is for 0 K, and includes the dipolar energy. We haven't tested the orbital moments against measurements.", "An element's sites are numbered as they come in the structure.", "The remaining notes are on the crystal's structure and ground state.", "r²SCAN can give a metal moments that are too large, or that the real one lacks, and can choose the wrong order."], "caution": "The crystal's structure or ground state is in some doubt; see the notes after the results.", "structure": {"cell": {"a": 8.559, "b": 3.88, "c": 8.037, "beta": 104.56}, "sites": [["Ni", "4i", 0.3148, 0, 0.7618], ["Pt", "4i", 0.0099, 0, 0.3153], ["Pt", "4i", 0.338, 0, 0.4465], ["Pt", "4i", 0.3442, 0, 0.0959], ["Ge", "2a", 0, 0, 0]], "relaxed_in": "r²SCAN", "starting_structure": "a calculated one from the Alexandria database"}, "values": {"anisotropy_constant_MJ_per_m3": 0.96, "anisotropy_energy_meV_per_magnetic_atom": 0.39, "easy_axis": "[104]", "hard_axis": "[1 0 −0.02]", "direction_is_clear_of_the_k_point_error": true, "anisotropy_field_T": 9.8, "magnetic_hardness_parameter": 4.45, "bound_on_the_energy_product_kJ_per_m3": 12, "spin_magnetisation_T": 0.25, "orbital_moments_μB": {"spins along [104]": {"Ni": 0.019, "Pt1": 0.056, "Pt2": 0.019, "Pt3": 0.011}, "spins along b": {"Ni": 0.02, "Pt1": 0.034, "Pt2": 0.041, "Pt3": 0.024}}}, "ground_state": {"method": "r²SCAN", "program": "dft", "energy_above_hull_meV_per_atom": 53, "magnetic_order": "ferromagnetic", "kind_of_order_is_decided_in_this_method": false}, "notes_on_the_results": {"notes": ["Spin–orbit coupling is added to the collinear state by second variation. In r²SCAN the spin moments within atomic spheres are Ni 1.00, Pt1 0.17, Pt2 0.18, Pt3 0.10 μB.", "The easiest direction is [104]. Spins along b cost 0.387 meV per magnetic atom more, and along [1 0 −0.02], the hardest, 0.925. The barrier between the first two is K = 0.96 MJ/m³, to within about 0.05 from the k-points and how they are summed.", "In meV per magnetic atom, the energy along b less that along [104] is made of +0.377 from spin–orbit coupling in second variation with smearing, +0.011 from removing the smearing and +0.000 from the dipolar fields between the atoms (without a sample's shape). Half the change in each element's spin–orbit energy is Ni −0.066, Pt +0.692, Ge +0.007. That splits what two elements cause together equally between them, and would add up to the first part if second order were exact. Here the shares add up to +0.632, which is far from it, so they are at best a rough guide to which element causes the anisotropy.", "Orbital moments are means over a site's atoms, projected on orthogonalised (Löwdin) atomic orbitals, in second variation, and positive where parallel to the atom's spin.", "The dipolar part is summed over the spin density of the run without spin–orbit coupling. It leaves out each atom's field on itself, taking an atom to be all the points that lie nearest to it.", "In its projected form, r²SCAN sees the spin density only along the direction that is being tested, so a tilt of the spins away from that direction has no exchange field.", "By the DFT code's own check, second variation's spin–orbit part may be off even in sign, through terms of higher order in the coupling or too coarse a k-mesh.", "The finest k-mesh has 2,400 points. The directions' energies are summed on it by tetrahedra, which have no smearing but converge more slowly with the k-mesh. The density, the spin and orbital moments and the elements' shares have a Gaussian smearing of 0.1 eV. The PAW data and the cutoff, of 627 eV, are the defaults of the DFT code.", "The remaining notes are on the crystal's structure and ground state.", "The magnetic order is undecided, since the lowest states are too close to rank with confidence."]}, "run_times": {"this_property": ["r²SCAN single point (9 atoms, 300 k-points, spin-polarised): 28 s on 8 vCPUs (Intel Xeon).", "NumPy and SciPy, dipolar sum over the spin density: 4 s on 8 vCPUs (Intel Xeon).", "r²SCAN single point with force-theorem magnetic anisotropy, continued from the converged state, 2 runs (9 atoms, 300 k-points, spin-polarised): 1.7 min and 5.9 min (2,400-point k-mesh for the non-self-consistent bands) on 8 vCPUs (Intel Xeon).", "Together these used 65 vCPU-minutes."]}}